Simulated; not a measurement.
{"formula": "CaGeO3", "space_group": "I4_1/a", "property": "Bader charges", "method": {"name": "r²SCAN, with Bader's analysis of the density", "program": "our DFT code", "known_error": "In our tests on over 100 crystals, our DFT code's and VASP's mean charges of an element differed by 0.01 e in the median, and by about 0.3 e at most, in perchlorates, where our DFT code's match a calculation with all the electrons."}, "notes": ["Sites are numbered by element in the order of the structure's list, and are given only where an element's atoms differ by 0.05 e or more.", "A Bader charge is not an oxidation state: in a salt it's usually smaller, and in an alloy it also counts how the atoms share the space.", "Our own script averages the atoms' charges, and gives any maximum of the density on a bond between two like atoms of a non-metal or metalloid to those atoms.", "The remaining notes are on the crystal's structure and ground state.", "The measured crystal that matches it was made under high pressure, and may be only metastable at normal pressure.", "The gap in r²SCAN is typically 20 to 30% too narrow, by our tests."], "values": {"mean_charges_e": {"Ca": 1.61, "Ge": 2.46, "O": -1.36}, "charges_of_unlike_sites_e": {"Ge1": 2.42, "Ge2": 2.43, "Ge3": 2.57, "Ge4": 2.43, "O1": -1.37, "O2": -1.34, "O3": -1.34, "O4": -1.39, "O5": -1.34, "O6": -1.37}, "mean_basin_volumes_Å3": {"Ca": 11.3, "Ge": 7.5, "O": 13.9}}, "structure": {"origin_choice": 2, "cell": {"a": 12.519, "c": 12.363}, "sites": [["Ca", "8c", 0, 0, 0], ["Ca", "8e", 0, 0.25, 0.373], ["Ca", "16f", 0.1244, 0.0034, 0.2473], ["Ge", "4a", 0, 0.25, 0.125], ["Ge", "4b", 0, 0.25, 0.625], ["Ge", "8d", 0, 0, 0.5], ["Ge", "16f", 0.1266, 0.0148, 0.7429], ["O", "16f", 0.0305, 0.0666, 0.8292], ["O", "16f", 0.0406, 0.1468, 0.5346], ["O", "16f", 0.0423, 0.4569, 0.3606], ["O", "16f", 0.0677, 0.3332, 0.0331], ["O", "16f", 0.1391, 0.4739, 0.5563], ["O", "16f", 0.1717, 0.0384, 0.0503]], "relaxed_in": "r²SCAN", "starting_structure": "a measured one from the Crystallography Open Database"}, "ground_state": {"method": "r²SCAN", "program": "our DFT code", "energy_above_hull_meV_per_atom": 0, "magnetic_order": "none"}, "run_times": {"this_property": ["Our DFT code, r²SCAN single point with Bader charges (80 atoms, 45 k-points): 47 s on 16 vCPUs (AMD EPYC)."]}}